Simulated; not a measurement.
{"formula": "Bi2AlS4Br", "space_group": "C2/m", "property": "relaxed structure and formation energy", "method": {"name": "r²SCAN+rVV10", "program": "dft", "known_error": "On layered crystals in our tests, it missed measured formation enthalpies by 0.08 eV per atom and volumes by 1.9% on average. Its competing phases and elements may have used any of our builds. Put on one zero, their energies agreed within 0.13 meV per atom in nine of ten, but about one magnetic run in fifty ended in another state."}, "notes": ["The values with spin–orbit coupling rest on a further run, with no atom moved. All the others leave it out. In our tests on four compounds of Pb, formation energies lay 0.12 eV per atom below measured enthalpies on average without the coupling, and 0.03 below with it.", "The hull is built from a list of measured and predicted phases of these elements, in the same method. Most of those were relaxed by a learned potential and then loosely by DFT, which in a few left the potential's cell as it was.", "Without spin–orbit coupling, which lowers free atoms of Tl, Pb, Bi and Po, the cohesive energy is too high.", "A label such as S1 counts that element's sites, in the structure's order.", "Our list of phases has no other structure of this formula, so none was compared.", "Without spin–orbit coupling, the gap in r²SCAN+rVV10 of a compound of Pb, Bi or Po can be far wider than the real one, as it is in PbTe and Bi₂Te₃.", "With spin–orbit coupling a gap in r²SCAN+rVV10 is usually too narrow, so it needn't be nearer the real one than the gap without."], "structure": {"cell": {"a": 12.077, "b": 3.778, "c": 9.362, "beta": 117.27}, "sites": [["Bi", "4i", 0.2063, 0, 0.7574], ["Al", "2a", 0, 0, 0], ["S", "4i", 0.1529, 0, 0.2757], ["S", "4i", 0.3903, 0, 0.057], ["Br", "2d", 0, 0.5, 0.5]], "relaxed_in": "r²SCAN+rVV10", "before_relaxation": {"source": "a calculated one, made by putting other elements into a structure from the Materials Project or the Crystallography Open Database and relaxing it with the learned potential PET-OMat", "space_group": "C2/m", "cell": {"a": 12.234, "b": 3.822, "c": 10.042, "beta": 119.52}, "sites": [["Bi", "4i", 0.1989, 0, 0.7707], ["Al", "2a", 0, 0, 0], ["S", "4i", 0.1608, 0, 0.2591], ["S", "4i", 0.3939, 0, 0.0587], ["Br", "2d", 0, 0.5, 0.5]]}}, "values": {"formation_energy_eV_per_atom": -0.764, "energy_above_hull_meV_per_atom": 17, "cohesive_energy_eV_per_atom": 3.59, "band_gap_eV": 2.15, "gap_is_direct": false, "least_direct_gap_eV": 2.18, "density_g_per_cm3": 5.71, "volume_Å3_per_atom": 23.73, "magnetic_order": "none", "formation_energy_with_spin_orbit_eV_per_atom": -0.687, "band_gap_with_spin_orbit_eV": 1.67, "least_direct_gap_with_spin_orbit_eV": 1.78, "dimensions_of_bonding": 2, "is_polar": false, "nearest_neighbours_Å": {"Al–S": 2.39, "Bi–S": 2.65, "Bi–Br": 3.18}, "neighbours": {"Bi": "5 S (2 at 2.65, 1 at 2.66 and 2 at 3.13 Å) and 2 Br at 3.18 Å", "Al": "6 S (2 at 2.39 and 4 at 2.50 Å) [AlS₆ octahedron, angles 82 to 98°]", "S1": "1 Al at 2.39 Å and 2 Bi at 2.65 Å", "S2": "2 Al at 2.50 Å and 3 Bi (1 at 2.66 and 2 at 3.13 Å)", "Br": "4 Bi at 3.18 Å"}, "shortest_distances_of_other_pairs_Å": {"Bi–Al": 3.73, "Bi–Bi": 3.78, "Al–Al": 3.78}, "lowest_mixture_of_other_formulas": [{"formula": "BiSBr", "space_group": "Pnma", "share_of_atoms": 0.375, "formation_energy_eV_per_atom": -0.655, "structure_is_from": "the Materials Project"}, {"formula": "Al2S3", "space_group": "I4_1/amd", "share_of_atoms": 0.312, "formation_energy_eV_per_atom": -1.26, "structure_is_from": "the Materials Project"}, {"formula": "Bi2S3", "space_group": "Pnma", "share_of_atoms": 0.312, "formation_energy_eV_per_atom": -0.454, "structure_is_from": "the Materials Project"}], "energy_above_that_mixture_meV_per_atom": 17}, "notes_on_the_results": {"notes": ["DFT reaches this structure both by itself and after a learned potential has taken the relaxation's first steps. No distortion of lower symmetry was looked for, except any that an order of spins or orbitals brings, so the crystal may be unstable against one.", "Through its 5 S and 2 Br, Bi shares faces with 2 Bi, edges with 3 Bi and 3 Al, and corners with 2 Bi and 2 Al. Through its 6 S, Al shares edges with 6 Bi and 2 Al, and corners with 4 Bi.", "The strongest bonds, judged by their lengths, form layers, and the shortest contact between those is Bi–S at 3.13 Å.", "The formation energy is relative to rhombohedral Bi, fcc Al, orthorhombic S₈ and solid Br₂.", "No moments survive from a start with parallel spins.", "The band gap is indirect, from Γ to a point near k = (0.33, 0, −0.47). The least direct gap lies at a point near k = (0.35, 0, −0.4). Here k is in the reciprocal axes of the conventional cell."]}, "run_times": {"relaxation_and_ground_state": ["r²SCAN+rVV10 single point, 3 runs (8 atoms): from 8 s (36 k-points) to 13 s (48 k-points, spin-polarised) on 4 vCPUs (Intel Xeon), summing to 34 s.", "r²SCAN+rVV10 relaxation, 3 runs (8 atoms): from 12 s (30 k-points, 8 steps) to 16 s (48 k-points, 9 steps) on 4 vCPUs (Intel Xeon), summing to 40 s.", "r²SCAN+rVV10 relaxation (8 atoms, 216 k-points, 6 steps): 15 s on 16 vCPUs (Intel Xeon).", "r²SCAN+rVV10 single point with band energies (8 atoms, 54 k-points, bands at 106 k-points): 6 s on 16 vCPUs (Intel Xeon).", "r²SCAN+rVV10 single point with band energies, 2 runs (8 atoms, 54 k-points): 12 s (bands at 57 k-points) and 13 s (bands at 26 k-points) on 4 vCPUs (Intel Xeon).", "r²SCAN+rVV10+SOC single point with band energies, 2 runs (8 atoms, 36 k-points): 6 s (with a search for the band edges over many further k-points) and 10 s (bands at 11 k-points) on 16 vCPUs (Intel Xeon).", "Together these used 16 vCPU-minutes."]}}